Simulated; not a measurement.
{"formula": "Pd6Cu2Al", "space_group": "Fmmm", "property": "electric field gradients and quadrupole couplings", "method": {"name": "r²SCAN", "program": "our DFT code", "known_error": "In our tests on 74 crystals, 83 quadrupole couplings of various elements lay typically 10% from the measured ones, and within 25% four times in five, though small ones can be far off."}, "notes": ["The gradients are for atoms at rest. Vzz is the tensor's principal value of largest size. A coupling is the size of eQVzz/h, for the isotope's tabulated quadrupole moment Q (Stone, IAEA, INDC(NDS)-0833, 2021). A site's number counts its element's sites in the structure's order."], "caution": "Some of these results are doubtful; see the notes after them.", "structure": {"cell": {"a": 4.039, "b": 10.328, "c": 12.026}, "sites": [["Pd", "8h", 0, 0.3482, 0], ["Pd", "16m", 0, 0.1569, 0.1643], ["Cu", "8i", 0, 0, 0.3282], ["Al", "4a", 0, 0, 0]], "relaxed_in": "r²SCAN", "starting_structure": "a calculated one from the Alexandria database"}, "values": {"sites": {"Pd1": {"Vzz_1e21_V_per_m2": -3.69, "asymmetry": 0.4, "isotope": "105Pd", "quadrupole_coupling_size_MHz": 58.9, "highest_NQR_line_MHz": 17.2}, "Pd2": {"Vzz_1e21_V_per_m2": 3.07, "asymmetry": 0.39, "isotope": "105Pd", "quadrupole_coupling_size_MHz": 48.9, "highest_NQR_line_MHz": 14.3}, "Cu": {"Vzz_1e21_V_per_m2": -1.07, "asymmetry": 0.2, "Vzz_axis": "along b", "isotope": "63Cu", "quadrupole_coupling_size_MHz": 5.71, "highest_NQR_line_MHz": 2.87}, "Al": {"Vzz_1e21_V_per_m2": -0.51, "asymmetry": 0.13, "isotope": "27Al", "quadrupole_coupling_size_MHz": 1.8, "highest_NQR_line_MHz": 0.538}}}, "ground_state": {"method": "r²SCAN", "program": "our DFT code", "energy_above_hull_meV_per_atom": 0, "magnetic_order": "none"}, "notes_on_the_results": {"notes": ["By Löwdin's projections, Cu's d orbitals hold 9.76 electrons, and dxy + dx²−y² − (dxz + dyz)/2 − dz² is −0.02, with z along the axis of Vzz. These counts move charge from anions to cations, so they compare only between sites with like neighbours, and to about 0.03 electron. A positive imbalance makes Vzz more positive, but uneven p orbitals, which aren't counted, often outweigh it.", "The gradient at Pd1 and Pd2 is what is left of large parts that cancel. In our repeats of gradients over 0.3 × 10²¹ V/m² that passed our other checks, our DFT code's and VASP's sizes differed by over a quarter at 3 of 36 sites of Pd and 12 of 55 of Pt.", "At Pd1, Pd2 and Al, a coarser mesh of k-points may change the gradient by up to a quarter, or by 0.04 × 10²¹ V/m² where it is small."]}, "run_times": {"this_property": ["Our DFT code, r²SCAN single point with electric field gradients, 2 runs (9 atoms): 19 s (1,536 k-points) and 36 s (3,600 k-points) on 16 vCPUs (AMD EPYC).", "Our DFT code, r²SCAN single point (9 atoms, 768 k-points): 47 s on 4 vCPUs (AMD EPYC).", "Together these used 18 vCPU-minutes."]}}